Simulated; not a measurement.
{"formula": "AgVCl5", "space_group": "C2/c", "property": "magnetic ground state among collinear orders", "method": {"name": "r²SCAN+U+rVV10 (U = 1 eV on V)", "program": "dft", "known_error": "On oxides and halides with a U in our tests, it told rightly whether a magnet has a net moment or is an antiferromagnet in 158 of 184, missed measured ordered moments by 0.3 μB on average, and gave an order to 10 of 11 that really have none. Its competing phases and elements may have used any of our builds. Put on one zero, their energies agreed within 0.13 meV per atom in nine of ten, but about one magnetic run in fifty ended in another state."}, "notes": ["The moments are spins alone, and a site's is that within a sphere whose radius is about 0.4 of its atom's shortest bond.", "In our tests on five chlorides and bromides, the gap in r²SCAN with a U was up to 1.5 eV too narrow.", "A U can give moments to a compound with one d electron that really has none, as it does the metal SrVO₃, and VO₂, whose ions really pair."], "caution": "Some of these results are doubtful; see the notes after them.", "values": {"magnetic_order": "ferromagnetic", "kind_of_order_is_decided_in_this_method": false, "net_moment_μB_per_formula_unit": 1.0, "magnetisation_T": 0.057, "site_moments_μB": {"V": 0.91}, "list_of_orders": [{"order": "spins opposed in none of the V–V pairs at 5.38 Å and all at 5.65 Å", "energy_meV_per_magnetic_atom": 0.0}, {"order": "parallel spins", "energy_meV_per_magnetic_atom": 0}, {"order": "spins opposed in half of the V–V pairs at 5.38 Å and none at 5.65 Å", "energy_meV_per_magnetic_atom": 0.0}, {"order": "spins opposed in none of the V–V pairs at 5.38 Å and half at 5.65 Å", "energy_meV_per_magnetic_atom": 0.1}, {"order": "spins opposed in all of the V–V pairs at 5.38 Å and half at 5.65 Å", "energy_meV_per_magnetic_atom": 0.1}]}, "structure": {"cell": {"a": 9.352, "b": 16.455, "c": 6.088, "beta": 120.06}, "sites": [["Ag", "4a", 0, 0, 0], ["V", "4e", 0, 0.3554, 0.25], ["Cl", "4e", 0, 0.8893, 0.25], ["Cl", "8f", 0.1335, 0.2823, 0.126], ["Cl", "8f", 0.1792, 0.432, 0.5491]], "relaxed_in": "r²SCAN+U+rVV10 (U = 1 eV on V)", "starting_structure": "a calculated one from the Alexandria database"}, "ground_state": {"method": "r²SCAN+U+rVV10", "program": "dft", "energy_above_hull_meV_per_atom": 97}, "notes_on_the_results": {"notes": ["By their coarse meshes of k-points, the list's energies can be several meV off.", "The lowest orders that were compared lie within 1 meV per magnetic atom of each other, so in this method the crystal would order only below about 10 K, if at all, unless other pairs of spins couple more strongly.", "The crystal's relaxation moved far from the starting structure.", "The magnetic order is undecided, since the lowest states are too close to rank with confidence. One of them has opposed spins and no net moment, and the values are for another.", "This is the lowest state found from 15 collinear starts. The list's distances and energies, per V, are from rougher runs with fewer k-points, on the structure relaxed from parallel spins. The gap depends on the order: in r²SCAN+U+rVV10 and on the same k-points, another state, with opposed spins and no net moment, has a gap that is 0.09 eV wider. The list leaves out further states, from +0.1 up.", "The electrons with a U may settle in several states, and this is the lowest that a search found in this cell."]}}